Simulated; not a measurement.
{"formula": "Y4PtS3", "space_group": "Cmmm", "property": "plasma frequency and Fermi velocity", "method": {"name": "r²SCAN", "program": "The DFT code and BoltzTraP2 26.3.1", "known_error": "In our tests on 28 metals, its plasma frequencies missed the measured ones by 13% in the median and were mostly too high, most of all in the magnets Fe and FeSn, at 1.7 and 2.6 times the measured."}, "notes": ["BoltzTraP2 interpolated the bands from 501 irreducible k-points. The sums over the Fermi surface are at 300 K, without spin–orbit coupling. The plasma frequency is Drude's, unscreened. All electrons are taken to have one mean free path λ, which isn't calculated. Correlations that make electrons heavier are left out."], "structure": {"cell": {"a": 8.028, "b": 11.302, "c": 3.912}, "sites": [["Y", "4g", 0.2548, 0, 0], ["Y", "4j", 0, 0.25, 0.5], ["Pt", "2c", 0.5, 0, 0.5], ["S", "2d", 0, 0, 0.5], ["S", "4e", 0.25, 0.25, 0]], "relaxed_in": "r²SCAN", "starting_structure": "a calculated one from the Alexandria database"}, "values": {"plasma_frequency_eV": 2.95, "rms_fermi_velocity_1e5_m_per_s": 4.11, "resistivity_times_mean_free_path_1e-16_ohm_m2": 24.6, "lowest_plasma_frequency_eV": 2.65, "highest_plasma_frequency_eV": 3.32, "resistivity_times_mean_free_path_along_best_axis_1e-16_ohm_m2": 20.5, "resistivity_times_mean_free_path_along_worst_axis_1e-16_ohm_m2": 29.9}, "ground_state": {"method": "r²SCAN", "program": "dft", "energy_above_hull_meV_per_atom": 37, "magnetic_order": "none"}, "notes_on_the_results": {"notes": ["The plasma frequency is 3.32 eV along a, 2.84 along b and 2.65 along c, with a root mean square of 2.95. On their own k-mesh, these sums have 0.44 states per eV and atom at the Fermi level.", "The resistivity times λ is 20.5 × 10⁻¹⁶ Ω m² along a, 25.2 along b and 29.9 along c, with a harmonic mean of 24.6."]}, "run_times": {"this_property": ["r²SCAN single point with band energies (8 atoms, 250 k-points, bands at 81 k-points): 16 s on 4 vCPUs (AMD EPYC).", "r²SCAN single point with band energies, 4 runs (8 atoms, 250 k-points): from 5 s (bands at 205 k-points) to 12 s (bands at 501 k-points) on 16 vCPUs (AMD EPYC), summing to 37 s.", "BoltzTraP2, band interpolation and Boltzmann transport, 3 runs (8 atoms, 4 bands): from 4 s (81 irreducible k-points) to 6 s (501 irreducible k-points) on 4 vCPUs (AMD EPYC), summing to 15 s.", "Together these used 12 vCPU-minutes."]}}